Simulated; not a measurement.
{"formula": "Ti2VCo", "space_group": "P4/mmm", "property": "magnetocrystalline anisotropy and orbital moments", "method": {"name": "r²SCAN with spin–orbit coupling, in the projected form, by second variation, summed by tetrahedra", "program": "dft", "known_error": "On 20 ferromagnetic metals in our tests, given their measured structures and orders, it had the measured easy direction for 16 and the anisotropy constant within a factor of two for 10, but another order can reverse its sign. r²SCAN has no unique form for spins that can tilt. On 60 random magnets with small cells, in the DFT code but with smearing, older PAW data and coarser k-meshes, the spin–orbit part in its multicollinear form, which we trust less, differed from the projected form's by a median of 21%, and had the other sign for 6. In the projected form, second variation came within 10% of self-consistent runs for 56 of the 58 of those that had both."}, "notes": ["The anisotropy is for 0 K, and includes the dipolar energy. We haven't tested the orbital moments against measurements.", "The remaining notes are on the crystal's structure and ground state.", "r²SCAN puts the magnetic metals Cr, Fe and Co too low in energy beside many of their compounds, so one that has been made can seem unstable, most of all where that element is among its competing phases.", "r²SCAN can give a metal moments that are too large, or that the real one lacks, and can choose the wrong order."], "caution": "The crystal's structure or ground state is in some doubt; see the notes after the results.", "structure": {"cell": {"a": 3.051, "c": 6.234}, "sites": [["Ti", "2g", 0, 0, 0.264], ["V", "1c", 0.5, 0.5, 0], ["Co", "1d", 0.5, 0.5, 0.5]], "relaxed_in": "r²SCAN", "starting_structure": "a calculated one from the Alexandria database"}, "values": {"anisotropy_constant_MJ_per_m3": -0.0025, "anisotropy_energy_meV_per_magnetic_atom": -0.0004, "easy_plane_at_right_angles_to": "c", "direction_is_clear_of_the_k_point_error": false, "orbital_moments_μB": {"spins along c": {"Ti": -0.007, "V": -0.02, "Co": 0.044}, "spins along a": {"Ti": -0.005, "V": -0.019, "Co": 0.042}}}, "ground_state": {"method": "r²SCAN", "program": "dft", "energy_above_hull_meV_per_atom": 6, "magnetic_order": "antiferromagnetic", "kind_of_order_is_decided_in_this_method": false}, "notes_on_the_results": {"notes": ["In the calculated order, spins are opposed in all of the V–V pairs at 3.05 Å and in half of the Co–V pairs at 3.12 Å. The real crystal's pattern can be another.", "Spin–orbit coupling is added to the collinear state by second variation. In r²SCAN the spin moments within atomic spheres are Ti ±0.13, V ±1.86, Co ±1.31 μB. The magnetic atoms are taken to be those of V and Co.", "The spins come out lying in the plane at right angles to c. Along c they cost 0.0004 meV per magnetic atom more, so K = −0.0025 MJ/m³, to within about 0.0016 from the k-points and how they are summed. K is too near its error, so which direction is easier isn't settled.", "In meV per magnetic atom, the energy along a less that along c is made of −0.0051 from spin–orbit coupling in second variation with smearing, −0.0002 from removing the smearing and +0.0048 from the dipolar fields between the atoms (without a sample's shape). Half the change in each element's spin–orbit energy is Ti +0.0022, V −0.0020, Co −0.0055. That splits what two elements cause together equally between them, and would add up to the first part if second order were exact.", "Orbital moments are means over a site's atoms, projected on orthogonalised (Löwdin) atomic orbitals, in second variation, and positive where parallel to the atom's spin.", "The dipolar part is summed over the spin density of the run without spin–orbit coupling. It leaves out each atom's field on itself, taking an atom to be all the points that lie nearest to it. With touching spheres as the atoms, it would be +0.0055 meV per magnetic atom, in place of +0.0048.", "In its projected form, r²SCAN sees the spin density only along the direction that is being tested, so a tilt of the spins away from that direction has no exchange field.", "The finest k-mesh has 1,944 points. The directions' energies are summed on it by tetrahedra, which have no smearing but converge more slowly with the k-mesh. The density, the spin and orbital moments and the elements' shares have a Gaussian smearing of 0.1 eV. The PAW data and the cutoff, of 561 eV, are the defaults of the DFT code.", "The remaining notes are on the crystal's structure and ground state.", "Learned potentials relaxed some other structures of this formula and put them higher, and DFT didn't calculate them, so one may still be lower.", "The magnetic order is undecided, since the lowest states are too close to rank with confidence.", "In its magnetic order, a distortion shifts atoms by up to 0.02 Å, which is averaged out in the structure that is given."]}, "run_times": {"this_property": ["r²SCAN single point (16 atoms, 243 k-points, spin-polarised): 57 s on 4 vCPUs (Intel Xeon).", "NumPy and SciPy, dipolar sum over the spin density: 14 s on 4 vCPUs (Intel Xeon).", "r²SCAN single point with force-theorem magnetic anisotropy, continued from the converged state (16 atoms, 243 k-points, 1,944-point k-mesh for the non-self-consistent bands, spin-polarised): 17 min on 4 vCPUs (Intel Xeon).", "Together these used 74 vCPU-minutes."]}}